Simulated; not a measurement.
{"material": "amorphous SiO₂/largely crystalline HfO₂ with an oxide layer of 50% Sr and 50% Zr", "family": "dipole layers between amorphous silica and largely crystalline hafnia", "design": {"dopant": "Zr", "codopant": "Sr", "share": 50}, "added_cations_1e14_per_cm2": {"Sr": 3.63, "Zr": 3.63}, "method": "Learned potentials made this structure. NEP89 quenched the two films, and PET-MAD relaxed them, and then, with every mass set to 25 u, melted the middle of the stack at 5000 K, held it at 3200 K for 4.5 ps, cooled it to 1400 K in 9 ps and then to 100 K, and relaxed it. r²SCAN at 500 eV (PAW, Γ point, dipole correction) then relaxed it for up to 12 steps, towards 0.12 eV/Å. Atoms tagged 0 stayed where the potentials put them, and those tagged 2 moved as one body. The undoped stacks' and crystalline oxides' values were calculated beforehand in the DFT code, with the same PAW files. A threshold shift is the vacuum step of a blank, which is the same stack with a layer of HfO₂, less this stack's.", "check_against_measurements": "This method missed its check: for six elements, differences between mean shifts were 0.32 V off, where 0.25 was allowed and predicting no change gives 0.44. That supports a large change's direction, and not its size. The other quantities are unchecked. Measured with Sr alone, in other stacks: the most negative of five caps of unknown dose (Kirsch et al., Applied Physics Letters, 2008), whose shifts were 0.25 to 0.6 V in size (Sivasubramani et al., VLSI Symposium 2007). No measured shift was compared for Zr.", "limits": "There is no silicon channel, gate metal or fixed charge, and the layer was put at the interface by hand. The potentials have no explicit long-range electrostatics. PET-MAD's energies favour large dipoles more than r²SCAN's do, so it probably exaggerates differences between layers. The slab's free faces can set its gap. The melt's height is fixed by an assumed volume for each oxide, which the added thickness mostly repeats.", "note": "This is one small glass. Its step scatters from glass to glass by 0.6 to 1.2 V, depending on the layer, so only the mean of many is a prediction. A state's shares are as the DFT code divides it among the atoms, and another division would give other shares.", "zero_of_the_shifts": "The blank only adds HfO₂ to HfO₂, which should shift nothing, yet its vacuum step lies 0.26 ± 0.05 V from that of the stack with no layer, for an unknown cause. So the zero of these shifts is unsure by about that much, and those from the blank were mostly more negative than the measured ones.", "threshold_shift_of_all_cells_V": {"mean": -0.602, "standard_error": 0.078, "cells": 128, "mean_from_the_stack_with_no_layer": -0.338}, "r2SCAN": {"vacuum_step_hafnia_less_silica_eV": -0.366, "slab_gap_eV": 4.319, "highest_filled_state_shares": {"Si": 0.0, "O": 0.94, "Hf": 0.03, "Zr": 0.01, "Sr": 0.02}, "lowest_empty_state_shares": {"Si": 0.2, "O": 0.66, "Hf": 0.01, "Zr": 0.04, "Sr": 0.1}, "threshold_shift_V": -1.609, "largest_force_left_eV_per_angstrom": 0.108, "dopants": {"Sr": {"effective_coordination_number": 5.28, "oxygen_bond_angstrom": 2.53, "share_of_its_oxygens_on_Si": 0.37, "share_of_its_oxygens_on_Hf": 0.47}, "Zr": {"effective_coordination_number": 5.12, "oxygen_bond_angstrom": 2.08, "share_of_its_oxygens_on_Si": 0.22, "share_of_its_oxygens_on_Hf": 0.61}}, "Si_O_Si_bridges": 45, "oxygens_on_one_Si": 6, "O_O_bonds": 0}, "structure_from_the_learned_potentials": {"cell_angstrom": [10.5, 10.5, 29.0], "elements": "Si Si O O O Si O Si Si O O Si O O Si O O O O O O Si O O Si Si Si Si O O O Si O O O O Si O Si O O O O O Si O O O Si O O Si O Si O O Si O O O Si O Si O O O O O Si O Si O O O O Hf O Hf O Hf O O Hf O Hf Hf O O Hf O O O Hf O Hf O Hf O O O Hf O Hf O Hf Hf O Hf O O O O O O O O O O O O Hf O O O O Hf Hf O O Hf O O O Hf Hf Hf O Hf O O Hf O O O O O Zr O Sr Zr O Zr O Sr O O Zr O O Sr O Sr O O", "tags": "01101100010001111011011010111101100111011111110010010011101000001100010021211111222212222112121221111122111221211121212122121212122221222111221111111111111111111111", "positions_angstrom": [[5.265, 9.789, 6.141], [7.566, 5.755, 9.179], [3.139, 4.987, 12.022], [4.364, 3.748, 6.546], [8.638, 5.26, 10.32], [1.586, 5.319, 12.532], [2.082, 4.79, 7.197], [4.171, 7.804, 8.155], [0.012, 1.104, 6.868], [3.802, 10.239, 11.914], [4.382, 6.175, 7.874], [0.307, 8.926, 5.877], [2.952, 1.602, 7.351], [9.374, 0.95, 11.441], [8.67, 8.756, 11.103], [6.965, 1.316, 12.512], [6.036, 5.851, 12.429], [5.263, 8.869, 7.519], [10.252, 3.202, 11.059], [7.64, 9.992, 10.716], [6.665, 4.502, 8.667], [3.618, 8.724, 11.204], [1.807, 2.937, 9.082], [0.81, 10.486, 5.98], [7.783, 1.08, 11.173], [8.231, 9.89, 6.114], [0.888, 8.28, 12.763], [6.257, 7.104, 11.509], [9.981, 2.372, 13.591], [1.345, 1.174, 12.049], [0.596, 0.721, 8.366], [5.774, 5.25, 13.928], [0.729, 5.477, 11.12], [3.448, 6.298, 5.506], [4.139, 8.991, 5.215], [7.569, 7.919, 12.03], [2.839, 1.021, 11.486], [7.362, 2.222, 10.072], [2.056, 1.378, 8.684], [0.833, 9.235, 14.041], [9.213, 8.16, 9.713], [1.181, 6.745, 13.251], [6.498, 6.767, 9.95], [5.106, 3.804, 13.441], [10.141, 4.604, 10.294], [3.607, 2.324, 11.958], [1.498, 8.148, 5.086], [10.365, 4.466, 8.673], [10.413, 1.978, 12.105], [6.758, 9.815, 5.455], [2.825, 8.132, 7.296], [6.17, 3.216, 9.554], [8.307, 6.558, 7.966], [2.994, 7.885, 5.689], [3.846, 8.293, 9.668], [2.801, 0.663, 9.897], [4.27, 3.793, 12.033], [8.932, 0.849, 6.505], [9.989, 8.655, 12.012], [9.318, 9.075, 5.188], [3.603, 5.219, 6.766], [0.397, 2.699, 6.758], [4.455, 2.186, 7.153], [5.073, 0.924, 6.316], [5.251, 3.834, 10.738], [2.116, 8.418, 11.66], [5.297, 2.321, 8.552], [10.45, 8.149, 7.295], [1.056, 3.74, 7.866], [4.956, 8.05, 11.88], [9.045, 8.014, 8.125], [8.076, 9.159, 7.547], [2.141, 5.624, 23.854], [0.341, 7.31, 18.204], [9.136, 5.624, 23.851], [9.164, 8.472, 18.613], [4.652, 6.048, 14.772], [3.932, 5.933, 19.817], [9.142, 7.012, 20.077], [7.347, 0.685, 19.84], [9.13, 2.815, 23.91], [2.135, 0.374, 23.86], [0.388, 1.666, 23.488], [0.391, 0.412, 21.905], [9.242, 3.287, 18.386], [9.143, 9.503, 22.391], [9.141, 0.375, 23.862], [0.387, 3.138, 22.102], [3.888, 6.914, 23.487], [5.634, 7.017, 19.922], [5.717, 4.475, 20.178], [5.638, 8.064, 23.914], [7.414, 5.838, 19.774], [5.634, 0.373, 23.847], [2.04, 8.569, 18.405], [7.396, 0.407, 21.904], [2.139, 4.251, 22.383], [9.124, 4.481, 20.207], [3.872, 4.46, 18.458], [3.86, 1.936, 18.12], [5.693, 3.228, 18.41], [9.106, 0.755, 15.664], [9.134, 4.249, 22.385], [7.374, 5.66, 21.905], [0.413, 5.939, 19.807], [3.906, 0.619, 19.782], [0.382, 4.565, 18.37], [5.631, 4.254, 22.387], [2.141, 2.816, 23.911], [7.481, 7.186, 18.168], [2.138, 8.066, 23.913], [2.068, 9.77, 20.16], [2.155, 1.791, 20.031], [5.631, 9.758, 20.225], [7.393, 8.384, 22.102], [2.243, 3.975, 16.417], [5.634, 5.622, 23.865], [9.191, 9.78, 20.261], [3.876, 0.405, 21.899], [2.115, 4.51, 20.262], [5.639, 9.495, 22.384], [5.631, 2.814, 23.911], [2.238, 7.039, 19.853], [3.89, 8.38, 22.094], [7.411, 9.734, 18.445], [3.883, 1.664, 23.481], [2.108, 3.256, 18.579], [3.886, 3.128, 22.086], [5.646, 1.796, 19.947], [7.388, 6.913, 23.489], [0.391, 8.384, 22.092], [0.393, 5.661, 21.9], [7.381, 3.134, 22.092], [0.383, 0.707, 19.772], [0.391, 6.918, 23.483], [2.14, 9.502, 22.385], [3.893, 5.657, 21.903], [5.641, 8.418, 18.344], [4.024, 6.949, 17.811], [0.308, 9.883, 18.218], [7.384, 1.668, 23.483], [9.144, 8.064, 23.914], [3.916, 9.652, 18.341], [7.477, 4.459, 18.213], [1.433, 1.232, 15.545], [6.136, 0.804, 15.261], [7.464, 10.493, 16.5], [0.458, 2.071, 18.153], [8.535, 6.085, 16.224], [0.303, 9.991, 15.833], [5.315, 3.884, 16.491], [0.646, 3.039, 15.235], [5.967, 8.971, 16.44], [7.608, 2.654, 14.532], [1.275, 4.228, 13.664], [7.285, 1.801, 17.893], [3.893, 5.203, 16.456], [7.198, 5.089, 14.609], [9.509, 3.663, 16.246], [3.768, 0.42, 16.183], [9.084, 1.807, 19.848], [6.005, 9.874, 13.349], [9.072, 8.784, 16.489], [2.045, 9.099, 16.486]]}, "structure_after_r2SCAN": {"cell_angstrom": [10.5, 10.5, 29.0], "elements": "Si Si O O O Si O Si Si O O Si O O Si O O O O O O Si O O Si Si Si Si O O O Si O O O O Si O Si O O O O O Si O O O Si O O Si O Si O O Si O O O Si O Si O O O O O Si O Si O O O O Hf O Hf O Hf O O Hf O Hf Hf O O Hf O O O Hf O Hf O Hf O O O Hf O Hf O Hf Hf O Hf O O O O O O O O O O O O Hf O O O O Hf Hf O O Hf O O O Hf Hf Hf O Hf O O Hf O O O O O Zr O Sr Zr O Zr O Sr O O Zr O O Sr O Sr O O", "tags": "01101100010001111011011010111101100111011111110010010011101000001100010021211111222212222112121221111122111221211121212122121212122221222111221111111111111111111111", "positions_angstrom": [[5.265, 9.789, 6.141], [7.582, 5.743, 9.184], [3.25, 4.903, 11.986], [4.364, 3.748, 6.546], [8.672, 5.275, 10.32], [1.687, 5.197, 12.492], [2.082, 4.79, 7.197], [4.171, 7.804, 8.155], [0.012, 1.104, 6.868], [3.844, 10.169, 11.866], [4.382, 6.175, 7.874], [0.307, 8.926, 5.877], [2.952, 1.602, 7.351], [9.527, 0.901, 11.282], [8.734, 8.72, 11.141], [7.181, 1.482, 12.46], [6.132, 5.776, 12.425], [5.263, 8.869, 7.519], [10.206, 3.216, 11.116], [7.677, 9.981, 10.856], [6.665, 4.502, 8.667], [3.669, 8.641, 11.212], [1.802, 2.934, 9.085], [0.81, 10.486, 5.98], [7.93, 1.118, 11.116], [8.231, 9.89, 6.114], [0.972, 8.15, 12.758], [6.315, 7.044, 11.526], [10.106, 2.187, 13.593], [1.444, 1.188, 11.979], [0.596, 0.721, 8.366], [5.978, 5.119, 13.912], [0.84, 5.402, 11.07], [3.448, 6.298, 5.506], [4.139, 8.991, 5.215], [7.633, 7.854, 12.029], [2.929, 0.98, 11.442], [7.452, 2.161, 9.94], [2.056, 1.378, 8.684], [0.997, 9.092, 14.027], [9.234, 8.201, 9.706], [1.248, 6.606, 13.224], [6.521, 6.752, 9.952], [5.216, 3.718, 13.435], [10.166, 4.593, 10.302], [3.76, 2.232, 11.936], [1.498, 8.148, 5.086], [10.365, 4.466, 8.673], [10.491, 1.932, 12.073], [6.758, 9.815, 5.455], [2.825, 8.132, 7.296], [6.236, 3.178, 9.527], [8.307, 6.558, 7.966], [2.994, 7.885, 5.689], [3.882, 8.266, 9.665], [2.864, 0.658, 9.85], [4.389, 3.72, 12.036], [8.932, 0.849, 6.505], [10.057, 8.555, 12.037], [9.318, 9.075, 5.188], [3.603, 5.219, 6.766], [0.397, 2.699, 6.758], [4.455, 2.186, 7.153], [5.073, 0.924, 6.316], [5.38, 3.77, 10.754], [2.176, 8.299, 11.639], [5.297, 2.321, 8.552], [10.45, 8.149, 7.295], [1.056, 3.74, 7.866], [5.013, 7.988, 11.88], [9.045, 8.014, 8.125], [8.076, 9.159, 7.547], [2.447, 5.321, 23.805], [0.635, 7.018, 18.164], [9.443, 5.321, 23.801], [9.452, 8.178, 18.584], [4.914, 5.906, 14.828], [4.228, 5.628, 19.777], [9.436, 6.717, 20.033], [7.629, 0.395, 19.789], [9.436, 2.512, 23.861], [2.442, 0.071, 23.811], [0.694, 1.363, 23.439], [0.698, 0.109, 21.855], [9.564, 3.025, 18.348], [9.449, 9.2, 22.341], [9.448, 0.072, 23.812], [0.693, 2.835, 22.052], [4.195, 6.611, 23.437], [5.938, 6.709, 19.898], [6.011, 4.172, 20.123], [5.944, 7.761, 23.864], [7.709, 5.535, 19.727], [5.94, 0.07, 23.797], [2.335, 8.272, 18.365], [7.702, 0.104, 21.855], [2.446, 3.948, 22.334], [9.44, 4.188, 20.155], [4.164, 4.158, 18.403], [4.155, 1.635, 18.063], [5.984, 2.925, 18.36], [9.387, 0.538, 15.713], [9.44, 3.946, 22.335], [7.681, 5.357, 21.855], [0.72, 5.649, 19.766], [4.197, 0.328, 19.742], [0.708, 4.271, 18.334], [5.938, 3.951, 22.338], [2.447, 2.513, 23.862], [7.773, 6.886, 18.123], [2.445, 7.763, 23.863], [2.352, 9.474, 20.11], [2.451, 1.496, 19.983], [5.932, 9.462, 20.17], [7.699, 8.081, 22.052], [2.516, 3.711, 16.341], [5.94, 5.319, 23.816], [9.501, 9.486, 20.218], [4.183, 0.102, 21.85], [2.429, 4.21, 20.212], [5.946, 9.192, 22.334], [5.937, 2.511, 23.862], [2.537, 6.745, 19.816], [4.196, 8.078, 22.044], [7.724, 9.438, 18.41], [4.19, 1.362, 23.431], [2.413, 2.948, 18.533], [4.192, 2.825, 22.036], [5.931, 1.506, 19.917], [7.694, 6.61, 23.439], [0.698, 8.081, 22.042], [0.699, 5.358, 21.85], [7.687, 2.831, 22.042], [0.669, 0.412, 19.731], [0.698, 6.615, 23.433], [2.446, 9.199, 22.336], [4.199, 5.354, 21.853], [5.928, 8.125, 18.338], [4.31, 6.662, 17.8], [0.589, 9.594, 18.172], [7.69, 1.365, 23.433], [9.45, 7.761, 23.864], [4.196, 9.357, 18.314], [7.776, 4.143, 18.176], [1.711, 1.01, 15.479], [6.435, 0.502, 15.165], [7.736, 10.178, 16.448], [0.759, 1.774, 18.103], [8.821, 5.906, 16.122], [0.562, 9.791, 15.868], [5.627, 3.619, 16.431], [0.901, 2.805, 15.19], [6.225, 8.702, 16.46], [7.818, 2.499, 14.68], [1.401, 4.063, 13.583], [7.486, 1.472, 17.812], [4.176, 4.925, 16.431], [7.428, 4.919, 14.51], [9.792, 3.442, 16.222], [4.072, 0.07, 16.144], [9.358, 1.512, 19.762], [6.157, 9.986, 13.087], [9.344, 8.515, 16.441], [2.316, 8.835, 16.448]]}, "run_times": ["melt and quench of 2 cells with the learned potential PET-MAD, 64 runs (164 atoms): 3,184 to 4,962 s each on 4 vCPUs (AMD EPYC, Intel Xeon).", "r²SCAN relaxation, 128 runs (164 atoms): 120 to 1,260 s each on 16 vCPUs (AMD EPYC, Intel Xeon).", "HSE06 single point, 4 runs (164 atoms): 461 to 1,024 s each on 16 vCPUs (AMD EPYC, Intel Xeon)."]}